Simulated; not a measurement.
{"formula": "Rh2Ga", "space_group": "P6_3/mmc", "property": "relaxed structure and formation energy", "method": {"name": "r²SCAN", "program": "dft", "known_error": "On alloys and other crystals with few anions or none in our tests, it missed measured formation enthalpies by 0.05 eV per atom and volumes by 1.5% on average. Its competing phases and elements may have used any of our builds. Put on one zero, their energies agreed within 0.13 meV per atom in nine of ten, but about one magnetic run in fifty ended in another state."}, "notes": ["A learned potential took the relaxation's first steps, and DFT finished it. No distortion of lower symmetry was looked for, except any that an order of spins or orbitals brings, so the crystal may be unstable against one.", "The hull is built from a list of measured and predicted phases of these elements, in the same method. Most of those were relaxed by a learned potential and then loosely by DFT, which in a few left the potential's cell as it was.", "In our tests the cohesive energies of 22 transition metals missed by 0.4 eV per atom on average, and a compound carries its elements' errors in proportion.", "The states at the Fermi level are averaged over about 0.1 eV.", "A label such as Rh1 counts that element's sites, in the structure's order.", "The formation energy is relative to fcc Rh and α-Ga."], "structure": {"cell": {"a": 4.294, "c": 5.202}, "sites": [["Rh", "2a", 0, 0, 0], ["Rh", "2c", "1/3", "2/3", 0.25], ["Ga", "2d", "1/3", "2/3", 0.75]], "relaxed_in": "r²SCAN", "before_relaxation": {"source": "a calculated one from the Alexandria database", "space_group": "P6_3/mmc", "cell": {"a": 4.331, "c": 5.282}, "sites": [["Rh", "2a", 0, 0, 0], ["Rh", "2c", "1/3", "2/3", 0.25], ["Ga", "2d", "1/3", "2/3", 0.75]]}}, "values": {"formation_energy_eV_per_atom": -0.42, "energy_above_hull_meV_per_atom": 67, "cohesive_energy_eV_per_atom": 4.99, "band_gap_eV": 0.0, "states_at_fermi_level_per_eV_per_atom": 0.59, "unenhanced_sommerfeld_coefficient_mJ_per_K2_per_mol_of_atoms": 1.39, "density_g_per_cm3": 11.02, "volume_Å3_per_atom": 13.84, "magnetic_order": "none", "dimensions_of_bonding": 3, "is_polar": false, "nearest_neighbours_Å": {"Rh–Ga": 2.48, "Rh–Rh": 2.6}, "neighbours": {"Rh1": "8 Rh (2 at 2.60 and 6 at 2.80 Å) and 6 Ga at 2.80 Å", "Rh2": "5 Ga (3 at 2.48 and 2 at 2.60 Å) and 6 Rh at 2.80 Å", "Ga": "11 Rh (3 at 2.48, 2 at 2.60 and 6 at 2.80 Å)"}, "shortest_distances_of_other_pairs_Å": {"Ga–Ga": 3.59}, "lowest_mixture_of_other_formulas": [{"formula": "RhGa", "space_group": "Pm-3m", "share_of_atoms": 0.667, "formation_energy_eV_per_atom": -0.727, "structure_is_from": "the Materials Project"}, {"formula": "Rh", "share_of_atoms": 0.333}], "energy_above_that_mixture_meV_per_atom": 65}, "notes_on_the_results": {"notes": ["The crystal lies 67 meV per atom above another structure of this formula, one from Alexandria in space group Pnma. That structure has a formation energy of −0.487 eV per atom and 13.7 Å³ per atom, and is listed with 12 atoms in its primitive cell. On its own mesh of k-points, that structure's gap is zero in r²SCAN.", "No lower state came from starting with parallel or opposed spins."]}, "run_times": {"relaxation_and_ground_state": ["The learned potential PET-MAD, first guess at the structure, which DFT may not use (6 atoms): 13 s on 4 vCPUs (Intel Xeon).", "r²SCAN single point, 12 runs: from 8 s (6 atoms, 135 k-points, spin-polarised) to 50 s (12 atoms, 256 k-points, spin-polarised, light settings) on 4 vCPUs (Intel Xeon), summing to 4.2 min.", "r²SCAN relaxation (6 atoms, 567 k-points, 6 steps): 17 s on 4 vCPUs (Intel Xeon).", "r²SCAN relaxation (6 atoms, 1,440 k-points, 5 steps): 9 s on 16 vCPUs (Intel Xeon).", "r²SCAN single point with band energies (6 atoms, 648 k-points, bands at 209 k-points): 14 s on 4 vCPUs (Intel Xeon).", "Together these used 22 vCPU-minutes."]}}